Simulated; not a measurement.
{"formula": "SnGeSi2", "space_group": "I-42d", "property": "Pockels effect", "method": {"name": "r²SCAN perturbation theory for χ⁽²⁾, the Raman tensors, the Born charges and the vibrations at Γ, in a clamped cell at 0 K and at low optical frequency", "program": "The DFT code for χ⁽²⁾, the Raman tensors and the refractive indices for the vibrations, the Born charges and the clamped permittivity for the crystal's structure, with our own scripts for combining those by Veithen, Gonze and Ghosez's formula", "known_error": "In our tests on three crystals whose gaps in r²SCAN are under 1.5 eV, CdSe's r was 0.9 times the measured one, GaAs's 1.4 times, and CuCl's had the wrong sign."}, "notes": ["r is in Voigt's notation, with x, y and z along a, b and c. Symmetry gives the entries that aren't listed, and all change sign in the inverted crystal.", "Each largest value is over all polarisations of the light and directions of the field. The field's sense, which isn't given, is the one that makes r positive, and its parts' signs follow that.", "A field E changes the refractive index n by −n³rE/2.", "A direction in square brackets is a lattice vector's.", "The values leave out spin–orbit coupling."], "values": {"largest_r_pm_per_V": 0.21, "largest_n3r_pm_per_V": 11.4, "largest_n3r_over_the_permittivity_along_the_field_pm_per_V": 0.8, "of_the_largest_r": {"light_polarised": "along [110]", "field": "along c", "electrons_part_pm_per_V": 0.34, "ions_part_pm_per_V": -0.13, "clamped_permittivity_along_the_field": 14.2, "vibrations_that_give_most": [{"frequency_cm-1": 358, "part_pm_per_V": -0.13, "kinetic_energy": "87% on Si and 12% on Sn"}, {"frequency_cm-1": 394, "part_pm_per_V": -0.05, "kinetic_energy": "76% on Si and 24% on Ge"}, {"frequency_cm-1": 115, "part_pm_per_V": 0.05, "kinetic_energy": "47% on Ge, 39% on Sn and 14% on Si"}]}, "r_pm_per_V": {"r63": -0.21, "r41": -0.15}, "electrons_parts_pm_per_V": {"r63": -0.34, "r41": -0.35}, "ions_parts_pm_per_V": {"r63": 0.13, "r41": 0.2}, "refractive_indices_for_light_polarised": {"across c": 3.777, "along c": 3.762}}, "structure": {"cell": {"a": 5.788, "c": 11.509}, "sites": [["Sn", "4a", 0, 0, 0], ["Ge", "4b", 0, 0, 0.5], ["Si", "8d", 0.2765, 0.25, 0.125]], "relaxed_in": "r²SCAN", "starting_structure": "a calculated one from the Alexandria database"}, "ground_state": {"method": "r²SCAN", "program": "dft", "energy_above_hull_meV_per_atom": 99, "magnetic_order": "none"}, "notes_on_the_results": {"notes": ["The electrons' response keeps r²SCAN's own gap, which is about 0.8 eV on its k-mesh, though a mesh can miss the band edges. The cell is clamped, as above its acoustic resonances, so the part that a piezoelectric strain adds is left out.", "The product n³r is largest for about the same light and field as r.", "The ratio of n³r to the clamped permittivity along the field is largest for about the same light and field as r.", "The structure was relaxed with older ones. The vibrations and the Born charges have the older ones too.", "The remaining notes are on the crystal's structure and ground state.", "At its size, the gap in r²SCAN is typically 20 to 40% too narrow, by our tests, and can be under half the real one."]}, "run_times": {"this_property": ["r²SCAN DFPT Γ-point phonons, permittivity and Born charges with their ground state (8 atoms, 147 k-points, 10×10×10 k-mesh for the density and further k-points of its own for the field's response): 1.7 min on 16 vCPUs (AMD EPYC).", "r²SCAN DFPT Raman tensors and χ⁽²⁾ with their ground state (8 atoms, 4×4×4 k-mesh, further k-points of its own for the field's response): 4.1 min on 16 vCPUs (Intel Xeon).", "Together these used 93 vCPU-minutes."]}}